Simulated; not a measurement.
{"formula": "Tl2GeSe2S", "space_group": "C2/m", "property": "electric field gradients and quadrupole couplings", "method": {"name": "r²SCAN+rVV10", "program": "dft", "known_error": "In our tests on 74 crystals, 83 quadrupole couplings of various elements lay typically 10% from the measured ones, and within 25% four times in five, though small ones can be far off."}, "notes": ["The gradients are for atoms at rest. Vzz is the tensor's principal value of largest size. A coupling is the size of eQVzz/h, for the isotope's tabulated quadrupole moment Q (Stone, IAEA, INDC(NDS)-0833, 2021). A site's number counts its element's sites in the structure's order.", "Spin–orbit coupling is left out, which can move the gradients at and beside Tl. In our tests it moved some heavy elements' by next to nothing, and Bi's in Bi₂Se₃ by over half.", "We haven't compared a gradient at Tl1 and Tl2 with measurement, so the known error doesn't cover it.", "The remaining notes are on the crystal's structure and ground state.", "The gap in r²SCAN+rVV10 is typically 20 to 30% too narrow, by our tests."], "caution": "Some of these results are doubtful; see the notes after them.", "values": {"sites": {"Tl1": {"Vzz_1e21_V_per_m2": -5.19, "asymmetry": 0.62}, "Tl2": {"Vzz_1e21_V_per_m2": 8.64, "asymmetry": 0.48}, "Ge": {"Vzz_1e21_V_per_m2": 5.23, "asymmetry": 0.91, "isotope": "73Ge", "quadrupole_coupling_size_MHz": 24.8, "highest_NQR_line_MHz": 3.84}, "Se1": {"Vzz_1e21_V_per_m2": 31.4, "asymmetry": 0.24}, "Se2": {"Vzz_1e21_V_per_m2": 32.4, "asymmetry": 0.16}, "S": {"Vzz_1e21_V_per_m2": -14.3, "asymmetry": 0.58, "Vzz_axis": "at 90° to its shortest bond (to Ge)", "isotope": "33S", "quadrupole_coupling_size_MHz": 23.9, "highest_NQR_line_MHz": 12.6}}}, "structure": {"cell": {"a": 12.69, "b": 6.692, "c": 9.441, "beta": 122.26}, "sites": [["Tl", "4i", 0.11, 0, 0.3883], ["Tl", "4i", 0.2902, 0, 0.1637], ["Ge", "4i", 0.3886, 0, 0.8196], ["Se", "4i", 0.1855, 0, 0.7598], ["Se", "4i", 0.4092, 0, 0.5907], ["S", "4g", 0, 0.2483, 0]], "relaxed_in": "r²SCAN+rVV10", "starting_structure": "a calculated one from the Open Quantum Materials Database"}, "ground_state": {"method": "r²SCAN+rVV10", "program": "dft", "energy_above_hull_meV_per_atom": 0, "magnetic_order": "none"}, "notes_on_the_results": {"notes": ["By Löwdin's projections, S's p orbital along the axis of Vzz holds 1.77 electrons, and the two across it 1.37 each on average. These counts move charge from anions to cations, so they compare only between sites with like neighbours, and to about 0.03 electron. In our tests such counts followed large changes of a gradient, but not always those of about 10%.", "Where the asymmetry is near 1, Vzz's sign and axis say little."]}, "run_times": {"this_property": ["r²SCAN+rVV10 single point with electric field gradients (12 atoms, 120 k-points): 10 s on 16 vCPUs (AMD EPYC).", "r²SCAN+rVV10 single point (12 atoms, 120 k-points): 15 s on 16 vCPUs (Intel Xeon).", "Together these used 6.7 vCPU-minutes."]}}